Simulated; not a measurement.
{"formula": "Ca4GdO(BO3)3", "space_group": "Cm", "property": "the electronic and static permittivities, Born charges and optical vibrations at Γ", "method": {"name": "the dielectric response, starting from the crystal as relaxed in PBE+D3", "program": "our DFT code", "run_in": "PBE+D3", "as_run": ["Our DFT code calculated the response to a field and the vibrations at Γ by perturbation theory in PBE+D3, for the relaxed crystal, in its magnetic order and averaged over that order's domains."], "by_quantity": ["birefringence: PBE+D3, of the electrons alone, at long wavelengths; in size", "refractive index: PBE+D3, of the electrons alone, at long wavelengths"], "in_general": "Perturbation theory gives the electronic permittivity and, except in most magnets, the Born charges. Where it can't take the ground state's functional, another stands in. Harmonic vibrations give the ions' part. Against measurements, r²SCAN's electronic permittivity was typically 5% off (HSE06's 2%), at worst 31% high or 66% low, and the top frequency 3%. Across 120 crystals, r²SCAN's static permittivity was typically 4% off below 20, and 21% above. Our DFT code gives the electrons' response and force constants. A repeat uses VASP. Our own scripts take slopes where runs give only forces or Berry phases, impose symmetry and sum rules, find the modes, and apply Gonze and Lee's formulas."}, "notes": ["Our DFT code calculated the response to a field and the vibrations at Γ by perturbation theory in PBE+D3, for the relaxed crystal, in its magnetic order and averaged over that order's domains."], "values": {"electronic_permittivity": 3.26, "static_permittivity": 11.3, "refractive_index": 1.805, "birefringence": 0.036, "lowest_optical_vibration_at_Γ_in_cm⁻¹": 43, "highest_vibration_at_Γ_without_the_longitudinal_shift_in_cm⁻¹": 1324, "highest_vibration_at_Γ_with_the_longitudinal_shift_in_cm⁻¹": 1330}, "structure": {"cell": {"a": 8.077, "b": 16.023, "c": 3.548, "beta": 101.2}, "sites": [["Ca", "4b", 0, 0.1126, 0], ["Ca", "4b", 0.1225, 0.3174, 0.3288], ["Gd", "2a", 0.3591, 0, 0.6721], ["B", "2a", 0.7339, 0, 0.3734], ["B", "4b", 0.3092, 0.1945, 0.7549], ["O", "2a", 0.185, 0, 0.0921], ["O", "2a", 0.559, 0, 0.2751], ["O", "4b", 0.1511, 0.1721, 0.5566], ["O", "4b", 0.32, 0.4251, 0.4221], ["O", "4b", 0.328, 0.2692, 0.9516], ["O", "4b", 0.4475, 0.1427, 0.7524]], "relaxed_in": "PBE+D3", "starting_structure": "a measured one from the Crystallography Open Database"}, "notes_on_the_results": {"notes": ["Electronic permittivity ε∞, with the ions held: 3.28 along b, and from 3.18 to 3.31 in the plane of a and c, with a mean of 3.26. Well below the gap and above the vibrations, the mean gives a refractive index of 1.805, and the birefringence is 0.036.", "Born charges in e, as means over directions, with their range over an element's sites: Ca +2.41 to +2.48, Gd +3.77, B +1.92 to +2.10, O −2.38 to −1.86.", "Static permittivity, with the ions free and the cell held: 12.8 along b, and from 9.26 to 11.8 in the plane of a and c, with a mean of 11.3. Of the 8.03 that the ions add to the mean, 1.20 comes from the vibration at 127 cm⁻¹ (kinetic energy 49% O and 38% Ca) and 0.82 from that at 310 cm⁻¹ (56% O and 37% Ca). The lowest vibration that adds 0.1 or more is at 91 cm⁻¹ (54% Gd, 25% O and 18% Ca), and adds 0.39. The polar vibrations' mean frequency, weighted by what each adds and taken over inverse squares, is 179 cm⁻¹. That leaves out those under 91 cm⁻¹, which together add only 0.03.", "Optical vibrations at Γ, without the longitudinal shift, run from 43 to 1324 cm⁻¹, and number 51. The lowest one's kinetic energy is 49% O, 29% Ca and 22% Gd, and the highest one's 70% B and 30% O. With the field that a long polar wave brings, the highest frequency in any direction is 1330 cm⁻¹."]}, "run_times": {"this_calculation": ["Our DFT code, PBE+D3 DFPT Γ-point phonons, permittivity and Born charges with their ground state (36 atoms, 36 k-points, spin-polarised): 2.8 h on 16 vCPUs (Intel Xeon)."]}}